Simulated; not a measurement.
{"formula": "ZrO2", "space_group": "P2_1/c", "property": "point defect", "of": {"defect": "Gd on Zr's site"}, "method": {"name": "r²SCAN supercell at one k-point, searched from several starting structures in PBEsol, relaxed in VASP, given its energies by single points in our DFT code, corrected for its size, and set against HSE06's band edges, with VASP's changes of energy in a larger supercell of 144 atoms, with the 4f electrons of Gd held in the core, as many as Gd³⁺ has, but only in VASP", "program": "VASP 6.6.1 for the supercells' structures, with our DFT code for their energies, our DFT code for the band edges and the permittivity, and pydefect 0.10.1 for the correction", "known_error": "This sort of defect wasn't checked systematically, but donors' levels deeper than 0.1 eV were 0.4 eV from measured ones on average, and anion vacancies' 0.6 eV; any level at which the 4f shell of Gd gains or loses an electron is missing, and so is any charge that needs one, and localised holes were up to 0.8 eV too deep; formation energies were 0.5 eV off for Schottky and Frenkel pairs, nearly all in halides, and a like calculation of neutral oxygen vacancies was 0.8 eV off; those tests had no larger supercell. All those tests but the oxygen vacancies' had VASP's energies for the supercells, and not our DFT code's. The cells weren't relaxed again in our DFT code, which would usually change the energies only slightly."}, "notes": ["Charges from +1 to −1 were calculated, in a supercell of 72 atoms whose images lie 9.6 Å apart. There, at one mean-value k-point, away from Γ, VASP relaxed 29 defect structures with PBEsol, and then, with r²SCAN, the best at each charge that the defect held. A relaxation stops, often at its first step in the second functional, once it is predicted to gain under 4 meV more in the first or 8 meV in the second, and that gain is counted. One that runs out of steps may have up to 50 meV left. The size correction (after Kumagai and Oba) uses a static permittivity of 17 to 23 by axis.", "This Gd has no valence electron left to give once the defect's charge is −1, so at +1 the further holes are on the host's atoms. Only the nearest neighbours are listed, so longer bonds may be left out. HSE06 often makes so wide a gap too narrow, by a few tenths of an eV or, in the widest, by over 2 eV, so levels may lie further from one edge or both than is given, and one just inside the true gap may be missed. The edges' error also passes into the formation energies of charged states, and of those with a shallow or localised carrier.", "The remaining notes are on the crystal's structure and ground state.", "The gap in r²SCAN is typically 20 to 30% too narrow, by our tests."], "caution": "Some of these results are doubtful; see the notes after them.", "values": {"host_band_gap_eV": 5.21, "stable_charges": null, "transition_levels": [{"charges": "0/-1", "above_valence_band_eV": null, "below_conduction_band_eV": null}], "formation_energy_with_fermi_level_at_valence_band_top_eV": {"0": null, "-1": 2.8}, "formation_energy_with_fermi_level_in_mid_gap_eV": 0.2, "growth_for_these_energies": {"favours_the_defect": "most", "chemical_potentials_from_elements_at_0_K_eV": {"Gd": -7.83, "Zr": -9.03}, "in_equilibrium_with": ["O₂ gas at 1000 K and 1 bar", "solid Gd₄Zr₃O₁₂ (structure by analogy)"]}, "unpaired_electrons_outside_4f_shells": {"0": 1, "-1": 0}}, "structure": {"cell": {"a": 5.154, "b": 5.225, "c": 5.332, "beta": 99.41}, "sites": [["Zr", "4e", 0.2239, 0.0422, 0.2903], ["O", "4e", 0.0503, 0.7427, 0.5222], ["O", "4e", 0.4313, 0.1674, 0.6551]], "relaxed_in": "r²SCAN", "starting_structure": "a measured one from the Crystallography Open Database"}, "ground_state": {"method": "r²SCAN", "program": "our DFT code", "energy_above_hull_meV_per_atom": 0, "magnetic_order": "none"}, "notes_on_the_results": {"notes": ["Aligned by the mean electrostatic potential, HSE06's valence-band top lies 0.70 eV below r²SCAN's, and its conduction-band bottom 0.36 eV above r²SCAN's, whose gap is 4.15 eV with the supercell's settings. Unless it is said below, a deep level stays put while those edges move, so its depth changes by that edge's shift.", "The formation energies and levels are from single points in our DFT code with r²SCAN, at the same k-point, on the structures that VASP relaxed: the perfect cell's and the defect's at charges of +1 and −1. The elements' energies are our DFT code's too, as the chemical potentials are. The structures, the spins, the orbitals that decide which states count, the trapped hole's binding, the changes in the larger supercell and the relaxation that follows a capture are VASP's. So are r²SCAN's own gap and band edges above. In our DFT code, Gd's seven 4f electrons are in the valence, with their spins parallel to any others.", "With r²SCAN, VASP also relaxed the states that are stable or nearly so in a larger supercell, of 144 atoms whose images lie 12.5 Å apart, and corrected them likewise. That changed their energies by +0.08 eV at +1, −0.02 eV at 0 with the hole trapped and −0.02 eV at −1. The results include those changes, while the structures, the relaxation that follows a capture and any other state's energy are the first cell's. Counting from the valence-band top, the first cell alone gave (+1/−1) at 0.86 eV. Not all of that is settled.", "At a charge of −1, it has 7 O at 2.19 to 2.36 Å, where Zr had 7 O at 2.05 to 2.27 Å. At a charge of +1, it has 7 O at 2.19 to 2.34 Å, where Zr had 7 O at 2.05 to 2.27 Å, and one O atom has moved 1.4 Å off its site, and two O have formed a bond of 1.50 Å.", "The following capture's numbers are only for information, and aren't settled, since the energy of one of its two charges isn't. At a charge of 0 the defect can capture an electron from the conduction-band bottom, which frees 4.51 eV. The atoms then move, by 2.2 amu^½ Å in mass-weighted distance, and give 1.01 eV to phonons, so the emission peaks at 3.50 eV. Of that relaxation, 0.32 eV is the correction for the cell's size, mostly for the ions' polarisation beyond it. The motion and its forces are only those within the cell. By the forces that set off that motion, the phonons' mean energy is 52 meV, and so the Huang–Rhys factor is 19. That makes the band 0.54 eV wide at half its height in the cold, and 0.62 eV at 300 K. The two states' parabolas cross 3.1 eV up, which is the classical barrier to capture without light. Any error in HSE06's gap passes into these energies. This capture is at the level (0/−1), 0.70 eV above the valence-band top and 4.51 eV below the conduction-band bottom. That isn't among the levels above, since the state at a charge of 0 misses being stable by 0.11 eV where it comes nearest. In that state the hole traps itself. 66% of its orbital is on one O, with 10% on another O nearby. The first O's 2 bonds to Zr, of 2.00 to 2.10 Å, lengthen by 0.11 Å, and its bond to Gd, of 2.19 Å, lengthens by 0.08 Å.", "In VASP the 4f electrons of Gd are held in the core, so any band edge, level or trapping that they would bring is left out.", "At a charge of +1, but for the move of the valence-band top to HSE06's, holes are bound hardly more deeply than in the perfect crystal, if at all, and may lie on the host. So that charge isn't counted. The charge 0 misses being stable by 0.11 eV. But its hole is taken to move with the valence-band top from r²SCAN to HSE06, which adds 0.70 eV, while those at +1 aren't, in much the same structure. So it may be stable, and its energy and levels aren't settled. Whether a charge more positive than 0 is stable isn't known, since that turns on an energy that this method can't give.", "These numbers aren't settled, and are only for information. The charges that came out stable are +1 and −1. With the Fermi level at the valence-band top, the formation energy came out at 1.19 eV at a charge of +1 and 2.11 eV at 0. A localised carrier's energy is from an orbital of the distorted cell without it, and moves with its band edge from r²SCAN to HSE06. Counted from the valence-band top, the runs put the level (+1/−1) at 0.81 eV.", "O₂ is taken as no richer than at 1000 K and 1 bar, and all else is at 0 K. With the Fermi level less than 2.40 eV below the conduction-band bottom its energy is below zero, so it would form until it had pushed the Fermi level back.", "No functional gave this defect settled charges or levels, so there are none to compare."]}, "run_times": {"this_property": ["Our DFT code, r²SCAN single point, 4 runs: from 8 s (12 atoms, 72 k-points) to 42 s (72 atoms, 1 k-point, spin-polarised, charged cell) on 4 vCPUs, summing to 2.1 min.", "Our DFT code, HSE06 single point with band energies (12 atoms, 40 k-points, bands at 5 k-points): 29 s on 16 vCPUs (AMD EPYC).", "Our DFT code, r²SCAN single point with band energies (12 atoms, 126 k-points, bands at 4 k-points): 7 s on 4 vCPUs (AMD EPYC).", "Our DFT code, r²SCAN DFPT Γ-point phonons, permittivity and Born charges with their ground state (12 atoms, 72 k-points, further k-points of its own for the field's response): 28 s on 16 vCPUs (Intel Xeon).", "pydefect, finite-size charge corrections, 39 runs: 1 to 4 s each on 4 vCPUs (AMD EPYC), summing to 94 s.", "Its runs, timed or not, include those on the perfect crystal, and any on an element, but not those behind its hull of competing phases."]}}